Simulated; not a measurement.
{"material": "amorphous La₀.₈Al₀.₂O₁.₅ on Ge", "family": "amorphous insulators on silicon, germanium and other cubic channels", "design": {"channel": "Ge", "host": "La", "guest": "Al", "share": 0.2, "nitrogen": 0}, "what": "one cell of amorphous La₀.₈Al₀.₂O₁.₅", "formula": "Al8La32O60", "method": "Quenched from the melt with the learned potential PET-MAD, which also gave the vibrations, and relaxed with its cell in r²SCAN (our DFT code). The gap with vibrations is from one snapshot, so its difference from the gap at rest is noisy. A gap is at Γ. It passes over one filled level for every 20 anions, and up to as many empty ones that are spread over fewer than ten atoms. The optical permittivity is from r²SCAN in VASP.", "check_against_measurements": {"summary": "This method failed its check, against internal photoemission from one group on 12 channels and photoemission from seven groups on silicon. Between channels, a change in the insulator's conduction edge over the channel's valence edge was 0.68 eV off (root mean square), where 0.5 was allowed and predicting no change gives 0.70. A change of insulator was 0.69 eV off for electrons, against 0.64, and 0.87 for holes, against 0.92. Without silica, both were about twice as far off as predicting no change. Against internal photoemission, the conduction edges of insulators other than silica lay 0.5 eV too low on silicon, on average, and 0.5 eV too high on germanium. Barriers for holes were 0.7 eV too high on average, and Al₂O₃'s and HfO₂'s on silicon 0.9 to 2.3 eV too high. Nine of the alloy channels weren't compared, SiGe among them. The channel's gap, which the barrier for electrons subtracts, is unchecked, as are the density, the permittivity and the bonds.", "properties": {}}, "caveats": ["By our own rule, a cell is partly crystallised if its cations' strongest Bragg peak is over half a perfect crystal's. Glassy ones have 0.15 to 0.4 of it, and some lie between.", "The hybrid's gaps of these glasses can miss those of real films by about 2 eV either way. Silica's is 9.9 eV against a measured 8.9 (Afanas'ev and Stesmans, 2000)."], "quench_ps": 13.8, "partly_crystallised": false, "density_g_cm3": 5.58, "optical_permittivity_zz": 3.828, "gap_ev": {"r2scan": 3.875, "hse06": 4.899, "dielectric_dependent_pbe0": 5.735, "dielectric_dependent_pbe0_with_vibrations": 5.518}, "cations": {"Al": {"anions_around": 4.0, "median_bond_angstrom": 1.761}, "La": {"anions_around": 6.531, "median_bond_angstrom": 2.48}}, "largest_force_left_ev_angstrom": 0.15, "structure_from_learned_potential": {"lattice_angstrom": [[11.975, 0.0, 0.0], [0.0, 11.975, 0.0], [0.0, 0.0, 11.975]], "sites_fractional": [["O", 0.1759, 0.8806, 0.2521], ["La", 0.1285, 0.7712, 0.4145], ["La", 0.5592, 0.9958, 0.4516], ["La", 0.0206, 0.2347, 0.1931], ["O", 0.433, 0.3953, 0.9929], ["O", 0.2413, 0.1009, 0.6364], ["O", 0.433, 0.1264, 0.3745], ["La", 0.6042, 0.1145, 0.7477], ["Al", 0.8725, 0.2271, 0.6964], ["La", 0.0412, 0.5355, 0.1674], ["O", 0.9034, 0.3802, 0.1318], ["O", 0.1982, 0.1191, 0.1173], ["La", 0.1486, 0.3681, 0.7367], ["La", 0.2638, 0.2974, 0.0548], ["O", 0.6046, 0.2714, 0.8742], ["O", 0.4797, 0.3708, 0.3804], ["O", 0.0379, 0.2937, 0.3886], ["O", 0.9387, 0.0779, 0.0283], ["La", 0.7996, 0.6722, 0.9459], ["O", 0.2358, 0.5566, 0.8047], ["La", 0.7304, 0.7646, 0.6195], ["Al", 0.0138, 0.8332, 0.915], ["O", 0.7155, 0.3839, 0.3376], ["O", 0.1657, 0.6487, 0.2714], ["O", 0.971, 0.0735, 0.2879], ["La", 0.5829, 0.2362, 0.279], ["O", 0.3802, 0.7662, 0.7075], ["La", 0.1606, 0.4643, 0.4226], ["O", 0.165, 0.3797, 0.203], ["La", 0.8892, 0.3403, 0.9319], ["O", 0.9379, 0.7649, 0.6152], ["O", 0.4213, 0.6503, 0.1452], ["La", 0.7308, 0.4728, 0.1557], ["O", 0.8983, 0.8413, 0.0018], ["O", 0.0318, 0.4334, 0.5863], ["O", 0.8246, 0.3649, 0.7293], ["O", 0.7811, 0.5757, 0.5154], ["La", 0.3673, 0.5678, 0.6429], ["O", 0.369, 0.9067, 0.5129], ["O", 0.7603, 0.6133, 0.7558], ["O", 0.0424, 0.7047, 0.8516], ["La", 0.8349, 0.6825, 0.3474], ["La", 0.3918, 0.5741, 0.9654], ["O", 0.0169, 0.2173, 0.7389], ["La", 0.6418, 0.4479, 0.7768], ["O", 0.9503, 0.8357, 0.3291], ["Al", 0.4505, 0.8099, 0.5883], ["O", 0.2897, 0.0124, 0.8474], ["O", 0.0102, 0.9262, 0.8006], ["Al", 0.0086, 0.8891, 0.6542], ["O", 0.5025, 0.5916, 0.8123], ["O", 0.1293, 0.8737, 0.9957], ["La", 0.2369, 0.8265, 0.8113], ["O", 0.446, 0.1853, 0.0694], ["O", 0.6268, 0.7252, 0.0115], ["O", 0.5656, 0.8884, 0.6417], ["O", 0.726, 0.8456, 0.4414], ["O", 0.8657, 0.6276, 0.1453], ["O", 0.434, 0.184, 0.7244], ["La", 0.8725, 0.3851, 0.4538], ["O", 0.2698, 0.3856, 0.5823], ["O", 0.9767, 0.5388, 0.3624], ["O", 0.9628, 0.9963, 0.5689], ["O", 0.1768, 0.5966, 0.0216], ["O", 0.8039, 0.1351, 0.7908], ["La", 0.9303, 0.5704, 0.6765], ["La", 0.5474, 0.7938, 0.8396], ["La", 0.4112, 0.0066, 0.0087], ["La", 0.4288, 0.2679, 0.5377], ["O", 0.6549, 0.6251, 0.2792], ["Al", 0.2463, 0.9752, 0.5584], ["La", 0.0639, 0.1593, 0.5271], ["O", 0.8723, 0.2099, 0.5503], ["Al", 0.117, 0.5832, 0.8894], ["O", 0.2409, 0.2318, 0.8495], ["La", 0.0894, 0.1041, 0.9088], ["O", 0.0158, 0.4829, 0.8526], ["O", 0.5226, 0.4361, 0.612], ["Al", 0.3076, 0.1329, 0.7642], ["La", 0.0056, 0.9313, 0.1641], ["O", 0.1572, 0.8749, 0.6237], ["La", 0.8454, 0.0019, 0.4118], ["O", 0.635, 0.311, 0.1078], ["O", 0.7437, 0.8382, 0.8139], ["O", 0.1799, 0.021, 0.438], ["O", 0.7562, 0.4796, 0.9552], ["O", 0.0691, 0.2813, 0.9905], ["O", 0.5031, 0.6859, 0.5301], ["La", 0.2868, 0.0397, 0.279], ["O", 0.3765, 0.8005, 0.9476], ["O", 0.5926, 0.1445, 0.5581], ["O", 0.6815, 0.0734, 0.3255], ["La", 0.5592, 0.7609, 0.1835], ["La", 0.5883, 0.5183, 0.4372], ["Al", 0.5358, 0.2875, 0.0029], ["O", 0.4111, 0.9084, 0.1795], ["La", 0.789, 0.9908, 0.9232], ["O", 0.5773, 0.9858, 0.9133], ["O", 0.2191, 0.624, 0.5141], ["La", 0.2573, 0.7578, 0.1315]]}, "structure_after_r2scan": {"lattice_angstrom": [[12.485, 0.154, -0.767], [0.154, 12.415, -0.214], [-0.767, -0.214, 10.844]], "sites_fractional": [["O", 0.1885, 0.8663, 0.2783], ["La", 0.1206, 0.7595, 0.4391], ["La", 0.5552, 0.9549, 0.4401], ["La", 0.0135, 0.2318, 0.1952], ["O", 0.3773, 0.3735, 0.974], ["O", 0.2204, 0.0352, 0.7443], ["O", 0.4102, 0.1162, 0.2294], ["La", 0.5611, 0.1277, 0.7558], ["Al", 0.8137, 0.1902, 0.6557], ["La", 0.0678, 0.5102, 0.1274], ["O", 0.9239, 0.3714, 0.0903], ["O", 0.1692, 0.1221, 0.1703], ["La", 0.2208, 0.3569, 0.8], ["La", 0.3022, 0.2656, 0.138], ["O", 0.5668, 0.2997, 0.8365], ["O", 0.4429, 0.3374, 0.3221], ["O", 0.9897, 0.3093, 0.403], ["O", 0.9477, 0.0772, 0.0182], ["La", 0.8348, 0.6715, 0.9384], ["O", 0.2598, 0.546, 0.8284], ["La", 0.7376, 0.7213, 0.5951], ["Al", 0.0516, 0.8464, 0.8941], ["O", 0.6887, 0.3738, 0.3241], ["O", 0.1381, 0.6136, 0.3006], ["O", 0.9666, 0.0779, 0.3079], ["La", 0.5866, 0.2164, 0.3147], ["O", 0.3701, 0.7797, 0.7242], ["La", 0.1135, 0.4525, 0.4411], ["O", 0.16, 0.3647, 0.2406], ["La", 0.93, 0.378, 0.8488], ["O", 0.9481, 0.7692, 0.5606], ["O", 0.4663, 0.6241, 0.2098], ["La", 0.7568, 0.4584, 0.124], ["O", 0.9501, 0.8264, 0.9851], ["O", 0.0344, 0.4141, 0.6833], ["O", 0.7776, 0.3299, 0.6887], ["O", 0.6796, 0.5443, 0.5421], ["La", 0.3489, 0.5782, 0.6428], ["O", 0.3378, 0.938, 0.5355], ["O", 0.843, 0.6093, 0.7289], ["O", 0.1323, 0.7423, 0.8386], ["La", 0.8633, 0.6786, 0.3287], ["La", 0.4306, 0.5601, 0.9907], ["O", 0.951, 0.1852, 0.7321], ["La", 0.6351, 0.4603, 0.7439], ["O", 0.9401, 0.8412, 0.2919], ["Al", 0.4011, 0.8138, 0.5776], ["O", 0.4275, 0.0196, 0.8566], ["O", 0.9906, 0.9259, 0.7751], ["Al", 0.9828, 0.9015, 0.615], ["O", 0.5085, 0.5986, 0.8085], ["O", 0.1474, 0.9292, 0.9817], ["La", 0.2977, 0.8713, 0.8805], ["O", 0.5403, 0.2146, 0.0776], ["O", 0.6732, 0.7281, 0.019], ["O", 0.5441, 0.8262, 0.5982], ["O", 0.7078, 0.8243, 0.3933], ["O", 0.8976, 0.5965, 0.1443], ["O", 0.3644, 0.2117, 0.7205], ["La", 0.8282, 0.3953, 0.4925], ["O", 0.2554, 0.4023, 0.5914], ["O", 0.9396, 0.5432, 0.4578], ["O", 0.8948, 0.9991, 0.5501], ["O", 0.2456, 0.6346, 0.0595], ["O", 0.736, 0.099, 0.7213], ["La", 0.0146, 0.6041, 0.6784], ["La", 0.5674, 0.8021, 0.8452], ["La", 0.5181, 0.0267, 0.074], ["La", 0.3842, 0.2859, 0.5228], ["O", 0.697, 0.6029, 0.2678], ["Al", 0.2245, 0.0061, 0.5854], ["La", 0.0121, 0.1527, 0.5138], ["O", 0.8108, 0.1977, 0.4927], ["Al", 0.1719, 0.6213, 0.9146], ["O", 0.2732, 0.17, 0.9419], ["La", 0.0854, 0.1131, 0.9013], ["O", 0.046, 0.5595, 0.914], ["O", 0.4778, 0.4447, 0.572], ["Al", 0.3265, 0.1156, 0.8157], ["La", 0.0323, 0.9423, 0.1611], ["O", 0.1069, 0.9282, 0.5582], ["La", 0.8205, 0.98, 0.3536], ["O", 0.5754, 0.4449, 0.0412], ["O", 0.7435, 0.8075, 0.7887], ["O", 0.2071, 0.1177, 0.489], ["O", 0.7736, 0.4864, 0.9149], ["O", 0.1, 0.3083, 0.9424], ["O", 0.3502, 0.708, 0.4752], ["La", 0.2861, 0.0248, 0.3143], ["O", 0.4539, 0.8288, 0.0122], ["O", 0.5254, 0.1395, 0.5133], ["O", 0.6387, 0.0293, 0.2661], ["La", 0.5948, 0.7555, 0.1965], ["La", 0.5535, 0.5012, 0.3709], ["Al", 0.5161, 0.3242, 0.9801], ["O", 0.4422, 0.8736, 0.2911], ["La", 0.8161, 0.9793, 0.8708], ["O", 0.6423, 0.9911, 0.9227], ["O", 0.1611, 0.6189, 0.5664], ["La", 0.3117, 0.7195, 0.2508]]}, "run_times": ["r²SCAN and HSE06 on the channel's crystal in our DFT code (8 atoms): 44 s on 16 vCPUs (Intel Xeon).", "melt, quench and vibrations of the glass with PET-MAD, 6 runs (100 atoms): 1,351 to 2,062 s each on 4 vCPUs (AMD EPYC).", "r²SCAN relaxation of the glass in our DFT code, 6 runs (100 atoms): 191 to 629 s each on 16 vCPUs (AMD EPYC, Intel Xeon).", "levels of the glass in our DFT code, once with HSE06 and twice with dielectric-dependent PBE0, 6 runs (100 atoms): 270 to 634 s each on 16 vCPUs (AMD EPYC, Intel Xeon).", "melt and quench of the insulator on the channel with PET-MAD, 10 runs (219 atoms): 540 to 3,823 s each on 16 vCPUs (AMD EPYC, Intel Xeon).", "r²SCAN relaxation of the stack in our DFT code, 10 runs (219 atoms): 347 to 895 s each on 16 vCPUs (AMD EPYC, Intel Xeon)."]}